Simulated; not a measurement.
{"formula": "CaSnSiO5", "space_group": "C2/c", "property": "orbital make-up of the electronic states", "method": {"name": "r²SCAN, with Löwdin's projections of the states", "program": "our DFT code", "known_error": "In our tests on 61 crystals, our DFT code and VASP agreed within 0.05 eV on a centre and 1 point on a share nine times in ten, but another choice of orbitals often changes a share by 10 to 60% of itself, and typically moves a centre by 0.1 eV, or by 0.3 for an early metal's d and 0.7 for a metal's p."}, "notes": ["Our DFT code projects the states on free atoms' orbitals, made orthogonal by Löwdin's method, and our own script averages over energy, so counts and shares are approximate.", "A shell's centre is the mean energy of the middle 80% of its filled states, over all its element's atoms, and its marks are the means around their 10% and 90% points. Its count includes its share of the bonds, so a formally empty shell has one too.", "What a shell has below the lowest energy that is counted, as in the 2s bands of N, O and F, is left out, so its count can be short.", "Energies are from the valence-band top, and states are counted down to −12 eV, or −17 for Sn 5s. A shell may have gaps between its marks, so its centre is a mean and needn't be a level. Weight in a distant band can pull a mark far out, and the centre too.", "The shares of the highest filled and the lowest empty state are means over any states that are degenerate with them. Those within 0.3 eV can differ, since a flatter band nearby can outweigh that state.", "The empty d shell of Ca is projected on for the shares, and not for the counts.", "The d shell of Ca is wide enough to take in part of the neighbours' states, so its weight in the filled states can be too high.", "These states are calculated without spin–orbit coupling, which would split Sn 5p.", "The remaining notes are on the crystal's structure and ground state.", "The gap in r²SCAN is typically 20 to 30% too narrow, by our tests."], "caution": "Some of these results are doubtful; see the notes after them.", "structure": {"cell": {"a": 6.696, "b": 8.902, "c": 7.172, "beta": 113.48}, "sites": [["Ca", "4e", 0, 0.3369, 0.25], ["Sn", "4a", 0, 0, 0], ["Si", "4e", 0, 0.6812, 0.25], ["O", "4e", 0, 0.0876, 0.25], ["O", "8f", 0.1092, 0.2131, 0.628], ["O", "8f", 0.1752, 0.4333, 0.9124]], "relaxed_in": "r²SCAN", "starting_structure": "a measured one from the Crystallography Open Database"}, "values": {"filled_shells": {"Sn 5s": {"electrons_per_atom": 0.6, "centre_eV": -6.73, "lower_mark_eV": -9.3, "upper_mark_eV": -3.8}, "Sn 5p": {"electrons_per_atom": 0.9, "centre_eV": -4.11, "lower_mark_eV": -6.0, "upper_mark_eV": -1.9}, "Si 3p": {"electrons_per_atom": 0.9, "centre_eV": -3.89, "lower_mark_eV": -5.3, "upper_mark_eV": -2.1}, "O 2p": {"electrons_per_atom": 5.2, "centre_eV": -2.22, "lower_mark_eV": -5.3, "upper_mark_eV": -0.5}}, "shares_within_0.3_eV_of_the_valence_band_top_percent": {"O 2p": 97, "Ca 3d": 1, "the rest": 2}, "shares_within_0.3_eV_of_the_conduction_band_bottom_percent": {"Sn 5s": 31, "O 2p": 14, "Ca 3d": 1, "Si 3p": 1, "the rest": 53}, "shares_of_the_highest_filled_state_percent": {"O 2p": 97, "Ca 3d": 1, "the rest": 2}, "shares_of_the_lowest_empty_state_percent": {"Sn 5s": 30, "O 2p": 11, "Ca 3d": 1, "the rest": 58}}, "ground_state": {"method": "r²SCAN", "program": "our DFT code", "energy_above_hull_meV_per_atom": 0, "magnetic_order": "none"}, "notes_on_the_results": {"notes": ["The rest of the states lies in shells that aren't named, such as most elements' outer s, or in no orbital, as between the atoms. At the conduction-band bottom it is so large that the named shells are a poor description. Most metals' empty p shells aren't projected on, so their neighbours' counts and shares take in part of that weight."]}, "run_times": {"this_property": ["Our DFT code, r²SCAN single point with density of states, 2 runs (16 atoms, 100 k-points, 1,089-point k-mesh for the density of states): 22 to 34 s each on 16 vCPUs.", "Of these, the runs added for the analysis of the shells used 5.9 vCPU-minutes.", "Of these, the runs added for the analysis of the band edges used 9.1 vCPU-minutes."]}}